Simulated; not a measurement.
{"material": "amorphous SiO₂/largely crystalline HfO₂ with an oxide layer of Ti", "family": "dipole layers between amorphous silica and largely crystalline hafnia", "design": {"dopant": "Ti", "codopant": null, "share": 50}, "added_cations_1e14_per_cm2": {"Ti": 7.26}, "method": "Learned potentials made this structure. NEP89 quenched the two films, and PET-MAD relaxed them, and then, with every mass set to 25 u, melted the middle of the stack at 5000 K, held it at 3200 K for 4.5 ps, cooled it to 1400 K in 9 ps and then to 100 K, and relaxed it. r²SCAN at 500 eV (PAW, Γ point, dipole correction) then relaxed it for up to 12 steps, towards 0.12 eV/Å. Atoms tagged 0 stayed where the potentials put them, and those tagged 2 moved as one body. The undoped stacks' and crystalline oxides' values were calculated beforehand in the DFT code, with the same PAW files. A threshold shift is the vacuum step of a blank, which is the same stack with a layer of HfO₂, less this stack's.", "check_against_measurements": "This method missed its check: for six elements, differences between mean shifts were 0.32 V off, where 0.25 was allowed and predicting no change gives 0.44. That supports a large change's direction, and not its size. The other quantities are unchecked. Measured with Ti alone, in other stacks: about +0.25 V for 1 nm of its oxide (Maeng et al., Applied Physics Letters 96, 082905, 2010).", "limits": "There is no silicon channel, gate metal or fixed charge, and the layer was put at the interface by hand. The potentials have no explicit long-range electrostatics. PET-MAD's energies favour large dipoles more than r²SCAN's do, so it probably exaggerates differences between layers. The slab's free faces can set its gap. The melt's height is fixed by an assumed volume for each oxide, which the added thickness mostly repeats.", "note": "This is one small glass. Its step scatters from glass to glass by 0.6 to 1.2 V, depending on the layer, so only the mean of many is a prediction. A state's shares are as the DFT code divides it among the atoms, and another division would give other shares.", "zero_of_the_shifts": "The blank only adds HfO₂ to HfO₂, which should shift nothing, yet its vacuum step lies 0.26 ± 0.05 V from that of the stack with no layer, for an unknown cause. So the zero of these shifts is unsure by about that much, and those from the blank were mostly more negative than the measured ones. This layer's mean shift is negative from the blank and positive from the stack with no layer, so the calculation doesn't show which way it moves a threshold.", "threshold_shift_of_all_cells_V": {"mean": -0.029, "standard_error": 0.062, "cells": 127, "mean_from_the_stack_with_no_layer": 0.234}, "r2SCAN": {"vacuum_step_hafnia_less_silica_eV": -1.643, "slab_gap_eV": 3.345, "highest_filled_state_shares": {"Si": 0.0, "O": 0.95, "Hf": 0.04, "Ti": 0.0}, "lowest_empty_state_shares": {"Si": 0.01, "O": 0.17, "Hf": 0.02, "Ti": 0.8}, "threshold_shift_V": -0.19, "largest_force_left_eV_per_angstrom": 0.09, "dopants": {"Ti": {"effective_coordination_number": 4.32, "oxygen_bond_angstrom": 1.881, "share_of_its_oxygens_on_Si": 0.48, "share_of_its_oxygens_on_Hf": 0.45}}, "Si_O_Si_bridges": 41, "oxygens_on_one_Si": 14, "O_O_bonds": 0}, "structure_from_the_learned_potentials": {"cell_angstrom": [10.5, 10.5, 29.0], "elements": "Si O O O O Si O Si O O O O O O O O Si O O O O Si Si O Si Si Si Si O O O O O O O O O Si O O O Si Si O O O Si O Si Si Si Si O O Si O O O O O O O Si Si O O Si Si O Si O O Hf O O O Hf O O Hf O Hf Hf Hf O O O Hf Hf Hf O O O O O O O O O O O Hf O Hf Hf O O O Hf Hf O Hf O Hf O O O O O Hf Hf O O O O O Hf O O O O Hf Hf O Hf O O O O O O O Hf Hf O O O O Ti O O Ti O Ti O O Ti O Ti O O Ti Ti O Ti O O O", "tags": "111110011001101000000000011101110111111111001001100110110110101100000001212111111121211212121212122122221121111111212222212221112212211122221222111111111111111111111111", "positions_angstrom": [[2.581, 9.782, 11.039], [0.609, 5.089, 15.622], [10.198, 9.976, 12.303], [2.488, 8.119, 11.117], [3.981, 10.337, 10.421], [8.188, 0.898, 6.82], [1.486, 5.811, 5.172], [7.589, 9.807, 15.126], [9.197, 0.948, 18.238], [5.612, 6.841, 7.168], [10.018, 4.666, 8.431], [8.102, 3.271, 9.924], [7.244, 6.061, 13.33], [2.063, 1.444, 7.791], [8.517, 9.284, 10.462], [3.98, 1.221, 5.843], [5.26, 0.381, 6.414], [0.76, 6.857, 7.487], [5.217, 0.581, 8.014], [10.128, 4.132, 5.924], [8.543, 2.496, 7.147], [6.962, 6.324, 7.966], [1.515, 7.2, 6.081], [6.756, 0.891, 6.008], [4.861, 9.972, 9.122], [1.301, 6.993, 10.878], [9.365, 2.362, 10.467], [9.187, 0.633, 12.818], [9.312, 0.175, 5.846], [1.447, 3.547, 13.644], [9.071, 7.742, 12.636], [0.669, 6.154, 12.135], [3.102, 7.544, 6.294], [0.08, 7.957, 10.433], [8.561, 5.53, 11.018], [2.341, 10.478, 12.482], [6.219, 9.395, 9.708], [10.473, 3.236, 13.085], [1.5, 10.384, 10.0], [10.27, 1.655, 9.296], [6.576, 5.449, 9.289], [5.83, 5.315, 12.914], [1.259, 4.335, 5.885], [4.125, 8.691, 8.429], [1.615, 5.888, 9.722], [7.865, 5.227, 7.101], [2.407, 1.551, 6.161], [2.848, 8.365, 13.91], [3.741, 7.014, 13.813], [0.943, 5.465, 8.308], [9.067, 4.085, 7.18], [7.683, 9.172, 9.116], [8.034, 10.49, 13.728], [0.387, 9.993, 7.71], [9.602, 8.715, 11.465], [3.567, 0.846, 14.833], [1.448, 0.438, 5.465], [8.603, 1.337, 11.478], [5.495, 4.744, 14.429], [7.754, 7.709, 8.399], [10.381, 3.2, 11.452], [8.077, 10.421, 8.166], [7.339, 4.62, 10.455], [1.926, 4.587, 14.815], [0.643, 8.482, 5.528], [5.111, 9.277, 6.089], [0.287, 9.986, 6.087], [4.492, 8.036, 6.972], [2.027, 2.975, 5.427], [0.948, 0.635, 8.712], [1.867, 4.512, 7.388], [9.985, 1.778, 13.66], [8.55, 9.697, 22.29], [0.947, 2.629, 19.755], [4.67, 9.69, 23.776], [6.202, 2.636, 19.984], [10.428, 0.871, 19.795], [6.102, 10.338, 15.505], [8.891, 7.91, 18.199], [2.433, 6.245, 18.565], [3.826, 7.907, 18.557], [5.292, 8.056, 19.842], [0.716, 0.936, 23.387], [2.495, 9.628, 18.431], [7.435, 0.948, 22.007], [8.826, 6.118, 20.079], [6.18, 6.247, 19.747], [5.967, 0.943, 23.401], [7.608, 6.194, 18.23], [3.307, 6.181, 22.296], [9.22, 4.557, 18.057], [1.861, 9.683, 23.814], [6.676, 4.302, 18.239], [4.67, 6.185, 23.778], [3.615, 5.97, 20.186], [1.862, 6.181, 23.815], [5.828, 6.074, 16.728], [7.115, 6.197, 23.828], [1.865, 2.682, 23.814], [0.884, 6.255, 20.031], [4.72, 4.441, 21.813], [0.718, 7.934, 23.392], [4.716, 0.938, 21.815], [0.717, 4.434, 23.39], [2.281, 2.741, 18.192], [1.395, 4.555, 18.305], [4.673, 2.693, 23.77], [6.364, 8.184, 17.94], [7.723, 2.606, 18.398], [10.279, 7.938, 19.678], [3.946, 4.268, 18.06], [5.047, 1.017, 19.687], [3.778, 1.103, 18.001], [10.356, 4.492, 19.748], [9.963, 0.948, 21.803], [3.602, 2.68, 20.079], [9.967, 7.942, 21.808], [4.72, 7.933, 21.818], [9.92, 9.697, 23.761], [5.966, 4.443, 23.403], [8.553, 6.197, 22.296], [4.977, 7.434, 14.834], [7.438, 7.945, 22.01], [7.116, 2.694, 23.823], [7.112, 9.694, 23.82], [8.899, 9.699, 20.11], [5.111, 4.378, 19.719], [6.272, 9.783, 19.952], [2.189, 0.933, 21.999], [9.921, 6.191, 23.769], [8.888, 2.759, 20.101], [8.551, 2.698, 22.292], [3.306, 9.684, 22.297], [0.969, 9.663, 19.978], [7.765, 9.718, 18.357], [3.655, 9.842, 20.114], [9.964, 4.445, 21.807], [2.193, 7.932, 22.006], [7.437, 4.45, 22.012], [2.189, 4.433, 22.001], [8.648, 2.643, 16.356], [9.923, 2.693, 23.763], [5.968, 7.941, 23.405], [3.305, 2.685, 22.292], [2.742, 5.795, 14.136], [4.636, 6.39, 12.555], [1.214, 0.718, 17.971], [8.596, 10.184, 16.333], [10.308, 1.078, 16.497], [9.445, 4.373, 13.673], [2.988, 3.785, 15.776], [2.342, 10.111, 14.268], [3.71, 9.447, 16.625], [4.699, 0.722, 16.203], [6.223, 4.375, 11.643], [1.303, 7.96, 18.187], [4.547, 7.671, 16.699], [8.245, 5.679, 16.069], [4.74, 4.237, 16.206], [3.239, 6.506, 16.652], [6.54, 0.935, 18.101], [9.554, 4.246, 16.212], [9.346, 5.954, 12.553], [7.507, 8.183, 15.096], [6.867, 6.513, 15.124], [5.296, 2.582, 16.252], [0.613, 2.681, 16.644], [0.851, 0.041, 15.332]]}, "structure_after_r2SCAN": {"cell_angstrom": [10.5, 10.5, 29.0], "elements": "Si O O O O Si O Si O O O O O O O O Si O O O O Si Si O Si Si Si Si O O O O O O O O O Si O O O Si Si O O O Si O Si Si Si Si O O Si O O O O O O O Si Si O O Si Si O Si O O Hf O O O Hf O O Hf O Hf Hf Hf O O O Hf Hf Hf O O O O O O O O O O O Hf O Hf Hf O O O Hf Hf O Hf O Hf O O O O O Hf Hf O O O O O Hf O O O O Hf Hf O Hf O O O O O O O Hf Hf O O O O Ti O O Ti O Ti O O Ti O Ti O O Ti Ti O Ti O O O", "tags": "111110011001101000000000011101110111111111001001100110110110101100000001212111111121211212121212122122221121111111212222212221112212211122221222111111111111111111111111", "positions_angstrom": [[2.636, 9.811, 11.022], [1.142, 4.978, 15.608], [10.42, 9.931, 12.158], [2.578, 8.156, 11.073], [4.017, 10.393, 10.412], [8.188, 0.898, 6.82], [1.486, 5.811, 5.172], [8.1, 9.68, 15.167], [9.848, 0.803, 18.251], [5.612, 6.841, 7.168], [10.018, 4.666, 8.431], [8.252, 3.256, 9.922], [7.644, 5.933, 13.352], [2.063, 1.444, 7.791], [8.568, 9.248, 10.452], [3.98, 1.221, 5.843], [5.26, 0.381, 6.414], [0.76, 6.857, 7.487], [5.217, 0.581, 8.014], [10.128, 4.132, 5.924], [8.543, 2.496, 7.147], [6.962, 6.324, 7.966], [1.515, 7.2, 6.081], [6.756, 0.891, 6.008], [4.861, 9.972, 9.122], [1.431, 7.002, 10.82], [9.515, 2.384, 10.491], [9.541, 0.625, 12.803], [9.312, 0.175, 5.846], [1.871, 3.557, 13.51], [9.278, 7.708, 12.591], [0.906, 6.162, 12.115], [3.102, 7.544, 6.294], [0.171, 7.902, 10.35], [8.771, 5.526, 10.978], [2.492, 10.491, 12.49], [6.228, 9.393, 9.708], [10.867, 3.231, 13.008], [1.539, 10.402, 9.997], [10.3, 1.656, 9.27], [6.68, 5.445, 9.319], [6.198, 5.251, 12.926], [1.259, 4.335, 5.885], [4.125, 8.691, 8.429], [1.703, 5.876, 9.678], [7.865, 5.227, 7.101], [2.407, 1.551, 6.161], [3.376, 8.38, 13.84], [4.212, 7.002, 13.795], [0.943, 5.465, 8.308], [9.067, 4.085, 7.18], [7.695, 9.171, 9.12], [8.49, 10.452, 13.808], [0.387, 9.993, 7.71], [9.718, 8.685, 11.386], [4.036, 0.743, 14.814], [1.448, 0.438, 5.465], [8.818, 1.38, 11.563], [5.887, 4.646, 14.408], [7.754, 7.709, 8.399], [10.623, 3.22, 11.385], [8.077, 10.421, 8.166], [7.534, 4.626, 10.428], [2.423, 4.532, 14.714], [0.643, 8.482, 5.528], [5.111, 9.277, 6.089], [0.287, 9.986, 6.087], [4.492, 8.036, 6.972], [2.027, 2.975, 5.427], [0.948, 0.635, 8.712], [1.867, 4.512, 7.388], [10.457, 1.74, 13.565], [9.303, 9.537, 22.288], [1.639, 2.465, 19.804], [5.422, 9.53, 23.774], [6.893, 2.496, 19.99], [11.118, 0.695, 19.788], [6.606, 10.176, 15.544], [9.548, 7.754, 18.216], [3.083, 6.076, 18.581], [4.463, 7.732, 18.56], [5.965, 7.915, 19.817], [1.468, 0.776, 23.385], [3.151, 9.47, 18.457], [8.188, 0.788, 22.005], [9.534, 5.957, 20.077], [6.865, 6.106, 19.743], [6.72, 0.783, 23.398], [8.278, 6.044, 18.244], [4.06, 6.021, 22.294], [9.878, 4.442, 18.035], [2.614, 9.523, 23.812], [7.339, 4.163, 18.234], [5.423, 6.025, 23.776], [4.318, 5.8, 20.172], [2.615, 6.021, 23.813], [6.364, 5.925, 16.716], [7.868, 6.037, 23.826], [2.618, 2.522, 23.812], [1.575, 6.096, 20.037], [5.473, 4.281, 21.811], [1.471, 7.774, 23.389], [5.469, 0.778, 21.813], [1.47, 4.274, 23.388], [2.932, 2.564, 18.258], [2.052, 4.38, 18.314], [5.426, 2.533, 23.768], [7.012, 8.039, 17.932], [8.38, 2.461, 18.426], [10.965, 7.778, 19.672], [4.574, 4.107, 18.034], [5.753, 0.861, 19.68], [4.434, 0.947, 18.014], [11.028, 4.335, 19.734], [10.716, 0.788, 21.801], [4.308, 2.529, 20.077], [10.72, 7.782, 21.806], [5.473, 7.773, 21.816], [10.673, 9.537, 23.759], [6.719, 4.283, 23.4], [9.306, 6.037, 22.294], [5.469, 7.341, 14.822], [8.191, 7.785, 22.008], [7.868, 2.535, 23.82], [7.865, 9.535, 23.818], [9.621, 9.551, 20.105], [5.787, 4.232, 19.69], [6.983, 9.623, 19.966], [2.942, 0.774, 21.997], [10.674, 6.032, 23.767], [9.592, 2.623, 20.093], [9.304, 2.538, 22.29], [4.059, 9.524, 22.295], [1.682, 9.501, 20.007], [8.425, 9.558, 18.367], [4.385, 9.674, 20.104], [10.717, 4.285, 21.805], [2.946, 7.772, 22.004], [8.19, 4.29, 22.01], [2.942, 4.273, 21.999], [9.255, 2.489, 16.367], [10.676, 2.533, 23.761], [6.721, 7.781, 23.403], [4.058, 2.525, 22.29], [3.165, 5.81, 14.081], [5.083, 6.383, 12.534], [1.876, 0.576, 17.99], [9.123, 10.026, 16.364], [10.867, 1.006, 16.525], [9.86, 4.341, 13.67], [3.511, 3.717, 15.627], [2.767, 10.079, 14.225], [4.272, 9.307, 16.639], [5.193, 0.584, 16.171], [6.507, 4.305, 11.66], [1.954, 7.809, 18.191], [5.108, 7.524, 16.692], [8.795, 5.55, 16.076], [5.229, 4.095, 16.152], [3.798, 6.357, 16.639], [7.212, 0.801, 18.126], [10.115, 4.132, 16.184], [9.598, 5.92, 12.515], [8.035, 8.052, 15.101], [7.389, 6.387, 15.156], [5.791, 2.429, 16.201], [1.217, 2.56, 16.668], [1.323, -0.052, 15.331]]}, "run_times": ["melt and quench of 2 cells with the learned potential PET-MAD, 64 runs (168 atoms): 2,288 to 5,323 s each on 4 vCPUs (AMD EPYC, Intel Xeon).", "r²SCAN relaxation, 128 runs (168 atoms): 71 to 881 s each on 16 vCPUs (AMD EPYC, Intel Xeon).", "HSE06 single point, 4 runs (168 atoms): 429 to 846 s each on 16 vCPUs (AMD EPYC, Intel Xeon)."]}